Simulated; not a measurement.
{"formula": "C9H13NO6S", "space_group": "P2_1", "property": "orbital make-up of the electronic states", "method": {"name": "r²SCAN+rVV10, with Löwdin's projections of the states", "program": "our DFT code", "known_error": "In our tests on 61 crystals, our DFT code and VASP agreed within 0.05 eV on a centre and 1 point on a share nine times in ten, but another choice of orbitals often changes a share by 10 to 60% of itself, and typically moves a centre by 0.1 eV, or by 0.3 for an early metal's d and 0.7 for a metal's p."}, "notes": ["Our DFT code projects the states on free atoms' orbitals, made orthogonal by Löwdin's method, and our own script averages over energy, so counts and shares are approximate.", "A shell's centre is the mean energy of the middle 80% of its filled states, over all its element's atoms, and its marks are the means around their 10% and 90% points. Its count includes its share of the bonds, so a formally empty shell has one too.", "Energies are from the valence-band top, and states are counted down to −12 eV. A shell may have gaps between its marks, so its centre is a mean and needn't be a level. Weight in a distant band can pull a mark far out, and the centre too.", "The shares of the highest filled and the lowest empty state are means over any states that are degenerate with them. Those within 0.3 eV can differ, since a flatter band nearby can outweigh that state.", "The rest of the states lies in shells that aren't named, such as most elements' outer s, or in no orbital, as between the atoms.", "The remaining notes are on the crystal's structure and ground state.", "In a crystal of molecules, the gap in r²SCAN+rVV10 was typically 35 to 45% narrower than by G₀W₀ in our tests."], "caution": "Some of these results are doubtful; see the notes after them.", "structure": {"cell": {"a": 6.366, "b": 7.543, "c": 11.476, "beta": 94.21}, "sites": [["C", "2a", 0.0593, 0, 0.4625], ["C", "2a", 0.0673, 0.0361, 0.5814], ["C", "2a", 0.0888, 0.1326, 0.1959], ["C", "2a", 0.2188, 0.9935, 0.2691], ["C", "2a", 0.2253, 0.2843, 0.1605], ["C", "2a", 0.2328, 0.0325, 0.3979], ["C", "2a", 0.2509, 0.1066, 0.636], ["C", "2a", 0.4171, 0.1001, 0.4549], ["C", "2a", 0.4265, 0.1383, 0.5733], ["H", "2a", 0.0379, 0.6843, 0.7544], ["H", "2a", 0.0673, 0.5105, 0.3685], ["H", "2a", 0.0837, 0.4458, 0.581], ["H", "2a", 0.1017, 0.9789, 0.0456], ["H", "2a", 0.1248, 0.4649, 0.8883], ["H", "2a", 0.0777, 0.6449, 0.9666], ["H", "2a", 0.141, 0.8656, 0.2531], ["H", "2a", 0.383, 0.8968, 0.954], ["H", "2a", 0.376, 0.983, 0.2374], ["H", "2a", 0.3982, 0.7591, 0.0547], ["H", "2a", 0.4088, 0.4625, 0.2202], ["H", "2a", 0.4311, 0.6938, 0.3836], ["H", "2a", 0.447, 0.6249, 0.5945], ["O", "2a", 0.0619, 0.1119, 0.8295], ["O", "2a", 0.2507, 0.3187, 0.059], ["O", "2a", 0.2778, 0.3675, 0.7812], ["O", "2a", 0.2982, 0.8249, 0.003], ["O", "2a", 0.3172, 0.3674, 0.2512], ["O", "2a", 0.4464, 0.0937, 0.8444], ["N", "2a", 0.0087, 0.5506, 0.9118], ["S", "2a", 0.2549, 0.1743, 0.7837]], "relaxed_in": "r²SCAN+rVV10", "starting_structure": "a measured one from the Crystallography Open Database"}, "values": {"filled_shells": {"C 2p": {"electrons_per_atom": 2.8, "centre_eV": -4.36, "lower_mark_eV": -9.1, "upper_mark_eV": -0.5}, "H 1s": {"electrons_per_atom": 0.6, "centre_eV": -5.76, "lower_mark_eV": -9.5, "upper_mark_eV": -2.5}, "O 2p": {"electrons_per_atom": 4.8, "centre_eV": -3.21, "lower_mark_eV": -7.2, "upper_mark_eV": -0.8}, "N 2p": {"electrons_per_atom": 3.9, "centre_eV": -6.94, "lower_mark_eV": -8.9, "upper_mark_eV": -3.7}, "S 3p": {"electrons_per_atom": 1.5, "centre_eV": -6.4, "lower_mark_eV": -10.2, "upper_mark_eV": -3.9}}, "shares_within_0.3_eV_of_the_valence_band_top_percent": {"C 2p": 82, "O 2p": 16, "H 1s": 2, "the rest": 1}, "shares_within_0.3_eV_of_the_conduction_band_bottom_percent": {"C 2p": 83, "O 2p": 5, "H 1s": 2, "S 3p": 2, "the rest": 7}, "shares_of_the_highest_filled_state_percent": {"C 2p": 82, "O 2p": 15, "H 1s": 2, "the rest": 1}, "shares_of_the_lowest_empty_state_percent": {"C 2p": 88, "O 2p": 2, "H 1s": 2, "S 3p": 1, "the rest": 7}}, "ground_state": {"method": "r²SCAN+rVV10", "program": "our DFT code", "energy_above_hull_meV_per_atom": 149, "magnetic_order": "none"}, "notes_on_the_results": {"notes": ["What a shell has below the lowest energy that is counted, as in the 2s bands of N, O and F, is left out, so its count can be short. That limit may run through a band here, so the marks and centres of S 3p may depend on it."]}, "run_times": {"this_property": ["Our DFT code, r²SCAN+rVV10 single point with density of states (60 atoms, 48 k-points, 360-point k-mesh for the density of states): 3.0 min on 16 vCPUs (AMD EPYC)."]}}